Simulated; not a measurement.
{"formula": "CuMg5Cl12", "space_group": "C2/m", "property": "effective masses", "method": {"name": "r²SCAN+rVV10 without spin–orbit coupling or phonons, as the bare bands' conductivity masses, averaged over each edge's carriers at 300 K", "program": "The DFT code and BoltzTraP2 26.3.1"}, "notes": ["The layers lie in the ab plane.", "A carrier's mass is the harmonic mean over directions.", "The distance to the next band is the least at one k-point, among the states within 0.1 eV of the edge.", "A density-of-states mass is that of one band with both spins which would hold as many carriers.", "The moments are held in their order, which a real crystal may have lost at 300 K. Another order, even of nearly the same energy, can halve or double a heavy mass.", "Values are capped at 50 mₑ. A heavier mass is only rough, and the interpolation's noise can make it far too light.", "The calculated cell is nearly 3 copies of a smaller one. That folds the bands, so the next band can be the same one, brought from another wavevector.", "The remaining notes are on the crystal's structure and ground state.", "Without a U, the gap in r²SCAN+rVV10 of a compound with moments on an open d shell can be several times too narrow.", "r²SCAN+rVV10 can choose the wrong magnetic order, or give one to a crystal that really has none."], "caution": "Some of these results are doubtful; see the notes after them.", "values": {"electron_mass_mₑ": 23, "electron_masses_by_direction_mₑ": {"along b": 7.7, "at 10° from a": "over 50", "at 10° from the normal to the ab plane": "over 50"}, "electron_mass_within_layers_mₑ": 15, "electron_density_of_states_mass_mₑ": 14, "effective_density_of_conduction_states_at_300_K_per_cm3": 1.3e+21, "distance_to_the_next_conduction_band_of_its_spin_eV": 4.5, "distance_to_the_conduction_bottom_of_the_other_spin_eV": 4.53, "hole_mass_mₑ": 25, "hole_masses_by_direction_mₑ": {"at 2° from the normal to the bc plane": 12, "along b": 41, "at 2° from c": "over 50"}, "hole_mass_within_layers_mₑ": 18, "hole_density_of_states_mass_mₑ": 11, "effective_density_of_valence_states_at_300_K_per_cm3": 9.7e+20, "distance_to_the_next_valence_band_of_its_spin_eV": 0.92, "distance_to_the_valence_top_of_the_other_spin_eV": 0.38}, "structure": {"cell": {"a": 6.316, "b": 10.676, "c": 11.821, "beta": 80.67}, "sites": [["Cu", "2a", 0, 0, 0], ["Mg", "2d", 0, 0.5, 0.5], ["Mg", "4g", 0, 0.3382, 0], ["Mg", "4h", 0, 0.1667, 0.5], ["Cl", "4i", 0.203, 0, 0.3826], ["Cl", "4i", 0.3897, 0, 0.8756], ["Cl", "8j", 0.1189, 0.1587, 0.1122], ["Cl", "8j", 0.2032, 0.333, 0.3818]], "relaxed_in": "r²SCAN+rVV10", "starting_structure": "a calculated one from the Alexandria database"}, "ground_state": {"method": "r²SCAN+rVV10", "program": "dft", "energy_above_hull_meV_per_atom": 15, "magnetic_order": "ferromagnetic", "kind_of_order_is_decided_in_this_method": false}, "notes_on_the_results": {"notes": ["Electrons: 7.71 mₑ along b, 550 at 10° from a and 1700 at 10° from the normal to the ab plane, with a harmonic mean of 22.7. Within the layers the mass runs from 7.71 mₑ along b to 560 along a, with a harmonic mean of 15.2, or 13.4 with the heavier counted as 50. Their density-of-states mass, that of one band with both spins which would hold as many carriers as all their valleys do, is 13.6 mₑ. At the edge's own wavevector, the next band of its spin lies 5.30 eV higher. Among the states within 0.1 eV of the edge, that vertical distance falls to about 4.50 eV. The other spin's edge lies about 4.53 eV higher.", "Holes: 11.5 mₑ at 2° from the normal to the bc plane, 40.8 along b and 100 at 2° from c, with a harmonic mean of 24.7. Within the layers the mass runs from 11.6 mₑ along a to 40.8 along b, with a harmonic mean of 18.1. Their density-of-states mass, that of one band with both spins which would hold as many carriers as all their valleys do, is 11.5 mₑ. At the edge's own wavevector, the next band of its spin lies 1.09 eV lower. Among the states within 0.1 eV of the edge, that vertical distance falls to about 0.92 eV. The other spin's edge lies about 0.38 eV lower.", "The gap of these bands, 0.75 eV, is well under HSE06's, 2.75, but HSE06 can overstate the gaps of such compounds, so either may be the nearer.", "The remaining notes are on the crystal's structure and ground state.", "The crystal's relaxation moved far from the starting structure.", "The magnetic order is undecided, since the lowest states are too close to rank with confidence."], "on_the_method": {"known_error": "We have no test on magnets or on bands as narrow as its electrons' and holes', whose masses depend strongly on the functional, and whose real carriers often hop as small polarons."}}, "run_times": {"this_property": ["r²SCAN+rVV10 single point with band energies, 5 runs (18 atoms, 108 k-points, spin-polarised): from 10 s (bands at 2 k-points) to 1.9 min (bands at 320 k-points) on 16 vCPUs, summing to 3.8 min.", "BoltzTraP2, band interpolation and Boltzmann transport (18 atoms, 3 bands, 282 irreducible k-points): 2 s on 4 vCPUs (Intel Xeon).", "Together these used 60 vCPU-minutes."]}}